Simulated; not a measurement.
{"property": "core-level binding energies and their shifts (XPS)", "surface": "Ir(111), with a quarter layer of O in fcc hollows (2×2)", "species": "Ti(OMe)4 (tetramethoxotitanium), adsorbed whole. Its Ti is bonded to 1 O of the surface; 3 of its O are each bonded to 1 Ir of the surface. Within the slab 2 Ir–O bonds opened.", "structure_from": "r²SCAN+rVV10 in our DFT code relaxed it, after a search with a learned potential. It's the lowest structure found in which the adsorbate stays whole, and its reactions, which may lead lower, weren't searched for. In that functional it lies at -2.73 eV from the clean slab and the free adsorbate.", "series": ["Core levels after adsorption of compounds of Ti on Ir(111), with a quarter layer of O in fcc hollows (2×2), changing the ligands"], "slab": "The slab was cut from the bulk crystal, with 4 atomic layers. The lowest 2 are held at the bulk's places. Here its cell has 64 Ir, 8 O, Ti, 4 C and 12 H in all, on 1.02 nm², which makes 0.98 of the added species per nm².", "definition": "A binding energy is the energy that takes one electron out of that atom's core shell, with the other electrons relaxed and the nuclei held, as in the main line of an X-ray photoelectron spectrum (XPS). It counts from the Fermi level. For a shift from a gas, the clean face's work function is added. A shift is this line less the other, so that a positive one is a higher binding energy. Its initial-state part is the change in the depth of the shell's Kohn–Sham level without a hole, and its final-state part is the rest, which is negative where the hole is better screened. Satellites, multiplets and vibrations are left out.", "method": "Plane-wave PAW DFT in VASP 6.6.1, in r²SCAN, RPBE and PBEsol, all on that one structure, with a cutoff of 450 eV, real-space projectors, Gaussian smearing of 0.15 eV, a shifted 3×3 mesh, and the Coulomb kernel cut off across the vacuum. The PAW files are Ir, O, Ti_sv, C and H. Each energy is the difference of two self-consistent total energies, with and without the hole (ΔSCF). The hole is spherical and has no spin, and the rest of the core is frozen. The runs have no spin. The electron goes to the Fermi level. Our own classical correction, for a charge and its mirror image with the calculated dipole, takes out the repulsion of the hole's periodic images. Charges are Bader's, from critic2, and count the hole's own. They're only a rough guide to a shift, since a hole makes its atom's basin swell, and the border between two atoms of one element moves easily. So a species' gain of Bader electrons overstates what the hole draws from the slab, most of all where its atom is bonded to the surface. A bond here is a distance within about 0.4 Å of the sum of two covalent radii.", "scale": "The calculation gives only differences, so each functional is made to match one measured line of each element, which no shift depends on: Ti 2p3/2 at 453.8 eV from the Fermi level in titanium (as given by the X-Ray Data Booklet); O 1s at 539.9 eV in H2O gas (as given by Ozaki et al., 2016); C 1s at 290.84 eV in CH4 gas (as given by Wang and Chong, 2025); Ir 4f7/2 at 60.8 eV from the Fermi level in iridium (as given by the X-Ray Data Booklet).", "known_errors": "Our lab check was on faces of metals, clean and with atoms or small molecules. r²SCAN missed 19 measured shifts of the substrate's own top atoms by 0.07 eV on average, or 20% of their mean size (RPBE by 0.06 eV and PBEsol by 0.06 eV), and by 0.1 at most, and had the right sign in 15 of the 15 of 0.2 eV or more. It missed 34 binding energies by 0.20 eV on average, or 0.05% (RPBE by 0.26 eV and PBEsol by 0.27 eV), and by 0.7 at most. In a change of those from one species or surface to another it missed by 0.29 eV, or 23% of the changes' mean size. That met our own marks. It had no case like this one, with such a species on this sort of substrate, so these values' errors may be larger. A transition metal's own line in a compound is less sure: r²SCAN missed 6 measured shifts of Ti, Cr, Fe and Co between gases by 0.45 eV on average, or 18% (HSE06 by 0.30 eV). The scale of Ti is set in a metallic crystal, and carries over to other materials less well. On such scales r²SCAN's binding energies of gases were off from measurements by -0.1 to +0.1 eV for Sn, -1.2 to -0.3 eV for Ti, -1.1 to -0.3 eV for Cr, +0.3 to +0.4 eV for Fe and +0.2 to +0.9 eV for Co (at most 0.3%), and no other element was tested. A distance between such a line and another element's has that error too, and shifts between like compounds should be surer. On the molecules by which we chose the PAW files, r²SCAN's shifts differed on average from those of all-electron PySCF, whose whole core relaxes, by 0.09 eV for Ti (3%; 3 molecules; 0.10 eV in the final-state part alone), 0.03 eV for O (2%; 8 molecules; 0.05 eV in the final-state part alone) and 0.05 eV for C (1%; 10 molecules; 0.03 eV in the final-state part alone). No all-electron calculation has tested the frozen core of Ir. In tests on Al, Cu or Ru, a line moved by 0.02 eV on average and 0.07 at most with the holes twice as far apart, at the same coverage (6 holes, in PBEsol); by 0.01 eV on average and 0.02 at most with a finer k-mesh (6 holes, in PBEsol); by 0.04 eV on average and 0.14 at most with a cutoff of 600 eV and exact projectors (6 holes, in r²SCAN). At the top of a tall species the holes' distance moved one by 0.11 eV. No thicker slab of a metal was tested. No shift of a surface species from a free molecule was checked against measurements, and such a one also has the error of the face's vacuum level. The lines are for this coverage, and include the field of the species in the other cells. In three PBEsol tests outside metals, a quarter of the coverage moved a line by 0.14 to 0.37 eV, or 14 to 27% of the species' change to the vacuum level. A line also depends on its structure: bonds 0.02 Å shorter moved one molecule's Hf 4f by 0.22 eV.", "substrate": {"about": "Its own lines are of a hole in a supercell of 64 atoms of the bulk crystal, at the slab's calculated lattice. The scales' crystals have lattices of their own, so even a pure metal's line can differ a little from the one that sets its scale.", "binding_energy_eV": {"Ir 4f7/2": {"r²SCAN": 60.81, "RPBE": 60.81, "PBEsol": 60.81}}, "clean_face's_work_function_eV": {"r²SCAN": 5.71, "RPBE": 5.47, "PBEsol": 5.73}, "work_function_with_the_species_in_r²SCAN_eV": 4.31}, "lines": [{"line": "Ti 2p3/2", "atom": "Ti1", "which_is": "Ti in Ti(OMe)4, bonded to 4 O, and to O of the surface", "atoms_like_it_with_itself": 1, "bond_lengths_ang": {"O": [1.8, 1.97, 2.05, 2.08], "surface O": [1.76]}, "height_over_the_clean_face's_outermost_heavy_atom_ang": 1.4, "doubt": "So cases with and without spin compare poorly.", "binding_energy_eV": {"RPBE": 455.72, "PBEsol": 455.64}, "shifts": [{"from": "free Ti(OMe)4's Ti bonded to 4 O", "eV": {"RPBE": -1.18, "PBEsol": -0.94}, "initial-state_part_in_r²SCAN_eV": 1.66, "final-state_part_in_r²SCAN_eV": -2.75}], "in_r²SCAN": {"bader_charge_without_and_with_the_hole_e": [2.19, 1.91], "species'_gain_of_bader_electrons_with_the_hole": 1.01, "correction_for_the_hole's_images_already_included_eV": -0.01}}, {"line": "O 1s", "atom": "O2", "which_is": "O in Ti(OMe)4, bonded to C and Ti, and to Ir of the surface", "atoms_like_it_with_itself": 3, "bond_lengths_ang": {"C": [1.42], "Ti": [2.05], "surface Ir": [2.1]}, "height_over_the_clean_face's_outermost_heavy_atom_ang": 0.9, "binding_energy_eV": {"r²SCAN": 530.77, "RPBE": 530.83, "PBEsol": 530.99}, "shifts": [{"from": "free Ti(OMe)4's O bonded to C and Ti", "eV": {"r²SCAN": -0.42, "RPBE": -0.47, "PBEsol": -0.27}, "initial-state_part_in_r²SCAN_eV": 2.07, "final-state_part_in_r²SCAN_eV": -2.49}], "in_r²SCAN": {"bader_charge_without_and_with_the_hole_e": [-0.71], "species'_gain_of_bader_electrons_with_the_hole": 0.56, "range_of_the_like_atoms'_initial-state_shifts_from_this_one_eV": [-0.06, 0.32], "correction_for_the_hole's_images_already_included_eV": -0.02}}, {"line": "C 1s", "atom": "C3", "which_is": "C in Ti(OMe)4, bonded to 3 H and O", "atoms_like_it_with_itself": 4, "bond_lengths_ang": {"H": [1.1], "O": [1.42]}, "height_over_the_clean_face's_outermost_heavy_atom_ang": 1.7, "binding_energy_eV": {"r²SCAN": 285.29, "RPBE": 285.3, "PBEsol": 285.24}, "shifts": [{"from": "free Ti(OMe)4's C bonded to 3 H and O", "eV": {"r²SCAN": -0.95, "RPBE": -1.06, "PBEsol": -0.92}, "initial-state_part_in_r²SCAN_eV": 1.24, "final-state_part_in_r²SCAN_eV": -2.19}], "in_r²SCAN": {"bader_charge_without_and_with_the_hole_e": [0.46, -0.61], "species'_gain_of_bader_electrons_with_the_hole": 0.47, "range_of_the_like_atoms'_initial-state_shifts_from_this_one_eV": [-0.13, 0.34], "correction_for_the_hole's_images_already_included_eV": -0.05}}, {"line": "O 1s", "atom": "O4", "which_is": "O in Ti(OMe)4, bonded to C and Ti", "atoms_like_it_with_itself": 1, "bond_lengths_ang": {"C": [1.41], "Ti": [1.8]}, "height_over_the_clean_face's_outermost_heavy_atom_ang": 3.2, "binding_energy_eV": {"r²SCAN": 531.27, "RPBE": 531.28, "PBEsol": 531.41}, "shifts": [{"from": "free Ti(OMe)4's O bonded to C and Ti", "eV": {"r²SCAN": 0.09, "RPBE": -0.02, "PBEsol": 0.14}, "initial-state_part_in_r²SCAN_eV": 1.84, "final-state_part_in_r²SCAN_eV": -1.75}], "in_r²SCAN": {"bader_charge_without_and_with_the_hole_e": [-1.14, -0.69], "species'_gain_of_bader_electrons_with_the_hole": 0.61, "correction_for_the_hole's_images_already_included_eV": -0.19}}, {"line": "Ir 4f7/2", "atom": "Ir5", "which_is": "surface Ir bonded to 9 Ir, and to O of the species", "atoms_like_it_with_itself": 3, "bond_lengths_ang": {"Ir": "2.68 to 2.75", "species O": [2.14]}, "height_over_the_clean_face's_outermost_heavy_atom_ang": -1.2, "binding_energy_eV": {"r²SCAN": 60.77, "RPBE": 60.76, "PBEsol": 60.77}, "shifts": [{"from": "the substrate's own line", "eV": {"r²SCAN": -0.04, "RPBE": -0.05, "PBEsol": -0.04}, "initial-state_part_in_r²SCAN_eV": -0.07, "final-state_part_in_r²SCAN_eV": 0.03}], "in_r²SCAN": {"bader_charge_without_and_with_the_hole_e": [0.2, 0.03], "range_of_the_like_atoms'_initial-state_shifts_from_this_one_eV": [-0.21, 0.04], "correction_for_the_hole's_images_already_included_eV": 0.0}}, {"line": "O 1s", "atom": "O6", "which_is": "surface O bonded to Ir, and to Ti of the species", "atoms_like_it_with_itself": 1, "bond_lengths_ang": {"Ir": [2.0], "species Ti": [1.76]}, "height_over_the_clean_face's_outermost_heavy_atom_ang": 0.7, "binding_energy_eV": {"r²SCAN": 529.33, "RPBE": 529.41, "PBEsol": 529.59}, "in_r²SCAN": {"bader_charge_without_and_with_the_hole_e": [-0.93, -0.65], "correction_for_the_hole's_images_already_included_eV": -0.01}}], "agreement_of_the_functionals": {"shifts_whose_sign_they_agree_on": 3, "shifts_whose_sign_they_disagree_on": 0, "other_shifts_within_0.1_eV_of_zero_in_one_or_more": 2, "their_mean_span": "0.15 eV, or 29% of the shifts' mean size"}, "clean_face's_top_atoms'_binding_energies_in_r²SCAN_eV": ["O bonded to 3 Ir, 0.0 Å deep: 530.22", "Ir bonded to O and 9 Ir, 1.2 Å deep: 60.71", "Ir bonded to 9 Ir, 1.3 Å deep: 60.08", "Ir bonded to 12 Ir, 3.4 Å deep: 60.88"], "structure": {"about": "In Å, with z along the outward normal. The atoms with lines are numbered, and the rest of the species and the slab's nearest atoms follow.", "cell_ang": [[10.844, 0.0, 0.0], [-5.422, 9.391, 0.0], [0.0, 0.0, 23.0]], "atoms": ["Ti1 0.00 0.00 0.00", "O2 -1.78 -0.89 -0.47", "C3 2.81 0.88 0.31", "O4 0.10 -0.17 1.78", "Ir5 1.91 1.38 -2.55", "O6 0.85 -1.37 -0.69", "C 0.60 -1.11 2.71", "H -0.24 -1.54 3.27", "H 1.14 -1.91 2.20", "H 1.27 -0.61 3.42", "C -0.64 2.84 0.18", "O -0.96 1.65 -0.51", "H -1.50 3.51 0.16", "H 0.23 3.35 -0.27", "H -0.39 2.59 1.22", "O 1.65 1.19 -0.44", "H 3.21 -0.11 0.03", "H 2.55 0.87 1.37", "H 3.59 1.63 0.13", "C -2.87 -0.74 0.44", "H -3.27 0.28 0.40", "H -2.49 -0.95 1.44", "H -3.66 -1.45 0.19", "Ir 0.61 -1.03 -2.65", "Ir -0.84 1.47 -2.60", "Ir -2.12 -0.96 -2.55", "O 5.95 0.60 -1.33", "O 3.27 -4.08 -1.33", "Ir 0.56 3.74 -2.66", "Ir 4.59 1.42 -2.60", "Ir 3.27 3.70 -2.58", "Ir 3.25 2.16 -4.78", "Ir 3.28 -0.96 -2.67", "Ir 1.90 -0.18 -4.79", "Ir 0.55 2.17 -4.79", "Ir -2.20 3.73 -2.63", "Ir 1.89 -3.34 -2.63", "Ir 5.98 -1.01 -2.58", "Ir -0.78 -3.35 -2.62", "Ir -3.52 1.43 -2.61", "Ir 7.28 -3.28 -2.57", "O 8.67 -4.09 -1.32"]}, "run_times": ["the ground state of a slab in VASP, in PBEsol and then RPBE and then r²SCAN (89 atoms): 2,579 s on 16 vCPUs (AMD EPYC).", "a core hole of a slab in VASP, in PBEsol and then RPBE and then r²SCAN, 6 runs (89 atoms): 2,262 to 3,995 s each on 16 vCPUs (AMD EPYC, Intel Xeon)."]}